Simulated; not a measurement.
{"formula": "Na2UW2O10", "space_group": "P-1", "property": "Bader charges", "method": {"name": "r²SCAN, with Bader's analysis of the density", "program": "our DFT code", "known_error": "In our tests on over 100 crystals, our DFT code's and VASP's mean charges of an element differed by 0.01 e in the median, and by about 0.3 e at most, in perchlorates, where our DFT code's match a calculation with all the electrons."}, "notes": ["Sites are numbered by element in the order of the structure's list, and are given only where an element's atoms differ by 0.05 e or more.", "A Bader charge is not an oxidation state: in a salt it's usually smaller, and in an alloy it also counts how the atoms share the space.", "Our own script averages the atoms' charges, and gives any maximum of the density on a bond between two like atoms of a non-metal or metalloid to those atoms.", "The values leave out spin–orbit coupling.", "The remaining notes are on the crystal's structure and ground state.", "Where empty 5f levels set the gap, that in r²SCAN can be far narrower than a hybrid functional's, and we haven't tested it against measurement.", "With spin–orbit coupling a gap in r²SCAN is usually too narrow, so it needn't be nearer the real one than the gap without."], "values": {"mean_charges_e": {"Na": 0.91, "U": 3.04, "W": 3.1, "O": -1.11}, "charges_of_unlike_sites_e": {"O1": -1.02, "O2": -1.02, "O3": -1.02, "O4": -1.03, "O5": -1.1, "O6": -1.1, "O7": -1.16, "O8": -1.21, "O9": -1.2, "O10": -1.21}, "mean_basin_volumes_Å3": {"Na": 8.8, "U": 14.2, "W": 9.1, "O": 15.4}}, "structure": {"cell": {"a": 6.654, "b": 7.554, "c": 8.495, "alpha": 89.95, "beta": 86.31, "gamma": 73.35}, "sites": [["Na", "2i", 0.0888, 0.1058, 0.2991], ["Na", "2i", 0.1029, 0.5944, 0.3038], ["U", "2i", 0.4944, 0.2506, 0.52], ["W", "2i", 0.3322, 0.0449, 0.8639], ["W", "2i", 0.3348, 0.5427, 0.8629], ["O", "2i", 0.0716, 0.1237, 0.8169], ["O", "2i", 0.0762, 0.593, 0.811], ["O", "2i", 0.2094, 0.322, 0.4994], ["O", "2i", 0.2187, 0.8222, 0.467], ["O", "2i", 0.3241, 0.0686, 0.0746], ["O", "2i", 0.3249, 0.5186, 0.0732], ["O", "2i", 0.3437, 0.7904, 0.8597], ["O", "2i", 0.4028, 0.2746, 0.8152], ["O", "2i", 0.4845, 0.9848, 0.6505], ["O", "2i", 0.4895, 0.5219, 0.6504]], "relaxed_in": "r²SCAN", "starting_structure": "a measured one from the Crystallography Open Database"}, "ground_state": {"method": "r²SCAN", "program": "our DFT code", "energy_above_hull_meV_per_atom": 0, "magnetic_order": "none"}, "run_times": {"this_property": ["Our DFT code, r²SCAN single point with Bader charges (30 atoms, 120 k-points): 41 s on 16 vCPUs (AMD EPYC)."]}}